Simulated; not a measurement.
{"formula": "Cu2InAlS4", "space_group": "I-42m", "property": "lattice thermal conductivity", "of": {"temperature_K": 300}, "method": {"name": "the phonons' Boltzmann equation with three-phonon, four-phonon and isotope scattering, and wave-like tunnelling between branches, on forces from r²SCAN", "program": "The DFT code, phono3py 4.13 and FourPhonon 1.3, with our own scripts for the force constants", "known_error": "In our test of r²SCAN near 300 K on 44 crystals that are bonded in three dimensions, it lay typically 13% above single crystals' measured values and 50% above polycrystals', and one in ten was off by a factor of 2."}, "notes": ["In and Al are ordered here on sites with like surroundings, over which a real sample may mix them at random. The conductivity is the ordered model's. Scattering by disorder is left out, so the disordered alloy's may be several times lower, above all where it mixes unlike masses.", "The conductivity is a mean over directions, for the perfect lattice as it is at 0 K, whether or not that survives to this temperature.", "The force constants were fitted to the forces in 140 randomly displaced supercells, with Born charges found by perturbation theory with r²SCAN.", "The strongest bonds set the cubic forces' share, which says little of a loosely held atom.", "The carriers' medians are weighted by the heat that each mode carries, and that of the free path needn't be the product of the other two. These medians follow whichever modes still carry the heat, so more scattering can raise them.", "Branches are counted from the lowest at each wavevector.", "The phonons' mesh has 1,210 wavevectors, and a listed mode's share of the heat is that of all its equivalent wavevectors together. The modes nearest Γ also stand for the longer waves that the mesh misses, so their shares, and those of the lowest frequencies, depend on the mesh. The four-phonon rates are sampled at random, so the lifetime and share of a mode that is scattered mostly that way can be far off.", "Tunnelling between branches is in the conductivity, and is left out of the shares of the heat and of the medians.", "The grains' walls are taken to scatter every phonon. The values by axis within one grain have the bulk crystal's tunnelling.", "Wavevectors q are in the reciprocal axes of the conventional cell.", "The remaining notes are on the crystal's structure and ground state.", "r²SCAN puts Cu's and Ag's filled d levels too high, so such a compound's gap is typically 0.6 to 1.1 eV too narrow, and can close."], "values": {"conductivity_W_per_m_K": 6.7, "conductivity_by_axis_W_per_m_K": {"a": 7.1, "b": 7.1, "c": 6.0}, "isotopically_pure_conductivity_W_per_m_K": 6.8, "conductivity_in_100_nm_grains_W_per_m_K": 2.6, "conductivity_by_axis_within_one_100_nm_grain_W_per_m_K": {"a": 2.8, "b": 2.8, "c": 2.2}, "frequency_below_which_heat_is_carried_in_100_nm_grains_cm-1": {"50%": 49, "90%": 91}, "percent_of_heat_by_the_lowest_three_branches_in_100_nm_grains": 84, "lattice_thermal_diffusivity_mm2_per_s": 3.6, "isochoric_heat_capacity_MJ_per_m3_K": 1.88, "heat_carriers": {"median_free_path_nm": 210, "median_speed_km_per_s": 2.7, "median_lifetime_ps": 50, "percent_of_heat_capacity_that_carries_half_the_heat": 0.27}, "frequency_below_which_heat_is_carried_cm-1": {"50%": 32, "90%": 63}, "percent_of_heat_by_frequency_cm-1": {"0 to 20": 27, "20 to 30": 17, "30 to 40": 16, "40 to 50": 18, "50 to 60": 10, "60 to 70": 5, "70 to 80": 2, "80 to 90": 1, "over 90": 4}, "percent_of_heat_by_branch": {"1": 38, "2": 33, "3": 23, "4": 1, "5": 1, "6": 1, "7 to 24": 3}, "modes_that_carry_the_most_heat": [{"branch": 1, "at": "q = (1/11, 0, 0)", "equivalent_wavevectors": 4, "frequency_cm-1": 17, "speed_km_per_s": 3.0, "lifetime_ps": 340, "percent_of_heat": 7.0}, {"branch": 2, "at": "q = (1/11, 0, 0)", "equivalent_wavevectors": 4, "frequency_cm-1": 18, "speed_km_per_s": 3.1, "lifetime_ps": 310, "percent_of_heat": 6.9}, {"branch": 3, "at": "q = (1/11, 0, 0)", "equivalent_wavevectors": 4, "frequency_cm-1": 28, "speed_km_per_s": 5.0, "lifetime_ps": 110, "percent_of_heat": 6.3}, {"branch": 1, "at": "q = (1/11, 0, 1/5)", "equivalent_wavevectors": 8, "frequency_cm-1": 18, "speed_km_per_s": 2.1, "lifetime_ps": 270, "percent_of_heat": 5.1}, {"branch": 3, "at": "q = (1/11, 0, 1/5)", "equivalent_wavevectors": 8, "frequency_cm-1": 44, "speed_km_per_s": 4.8, "lifetime_ps": 47, "percent_of_heat": 4.7}, {"branch": 3, "at": "q = (0, 0, 1/5)", "equivalent_wavevectors": 2, "frequency_cm-1": 31, "speed_km_per_s": 4.8, "lifetime_ps": 120, "percent_of_heat": 3.6}, {"branch": 2, "at": "q = (1/11, 0, 1/5)", "equivalent_wavevectors": 8, "frequency_cm-1": 27, "speed_km_per_s": 3.1, "lifetime_ps": 75, "percent_of_heat": 3.1}, {"branch": 1, "at": "q = (0, 0, 1/5)", "equivalent_wavevectors": 2, "frequency_cm-1": 17, "speed_km_per_s": 2.8, "lifetime_ps": 270, "percent_of_heat": 2.7}], "heat_capacity_weighted_anharmonic_linewidth_percent_of_frequency": 2.9, "cubic_forces_at_classical_thermal_displacements_percent_of_harmonic": 21, "four_phonon_percent_of_heat_carrying_phonons_scattering": 16, "tunnelling_percent_of_conductivity": 2}, "structure": {"cell": {"a": 5.416, "c": 10.739}, "sites": [["Cu", "4d", 0, 0.5, 0.25], ["In", "2a", 0, 0, 0], ["Al", "2b", 0, 0, 0.5], ["S", "8i", 0.2325, 0.2325, 0.3689]], "relaxed_in": "r²SCAN", "starting_structure": "a calculated one from the Alexandria database"}, "ground_state": {"method": "r²SCAN", "program": "dft", "energy_above_hull_meV_per_atom": 4, "magnetic_order": "none"}, "notes_on_the_results": {"notes": ["The conductivity would be 19% higher without four-phonon scattering, and unchanged in the relaxation-time approximation.", "Our own correction for the longest sound waves, which phono3py's mesh samples poorly, gives 20% of the conductivity.", "Tunnelling isn't calculated again for the mean values without four-phonon scattering, with one isotope of each element and in grains, but is held at 0.11 W/(m K).", "By the fitted force constants, the lowest optical mode at Γ is 74 cm⁻¹, moving the atoms mostly perpendicular to c, with 43% of its kinetic energy on Cu, 40% on In and 15% on S; and the lowest mode of the waves that double the cell, at q = (1/2, 1/2, 0), is 58 cm⁻¹, moving the atoms mostly perpendicular to c, with 78% of its kinetic energy on Cu and 22% on S.", "A separate calculation of its harmonic spectrum, by frozen waves, found no imaginary mode at its own wavevectors."]}, "run_times": {"this_property": ["Drawing of randomly displaced supercells: 1 s on 4 vCPUs (AMD EPYC).", "r²SCAN single point, 70 runs: from 7 s (40 atoms, 9 k-points) to 18 s (32 atoms, 18 k-points) on 16 vCPUs (AMD EPYC), summing to 12 min.", "r²SCAN single point, 74 runs: from 11 s (24 atoms, 9 k-points) to 28 s (32 atoms, 12 k-points) on 4 vCPUs (AMD EPYC), summing to 25 min.", "r²SCAN DFPT permittivity and Born charges with their ground state (8 atoms, 147 k-points, 9×9×9 k-mesh for the density and further k-points of its own for the field's response): 41 s on 16 vCPUs (AMD EPYC).", "phono3py and FourPhonon, phonon Boltzmann transport with three-phonon scattering and randomly sampled four-phonon processes, after a fit of force constants to given forces (8 atoms, 1,210 three-phonon q-points): 2.7 min on 16 vCPUs (AMD EPYC).", "Together these used 5.8 vCPU-hours."]}}